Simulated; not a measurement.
{"formula": "Sr2ZnSbP", "space_group": "P2_1/m", "property": "point defect", "of": {"defect": "Sr vacancy", "site": ["Sr", "2e", 0.1894, 0.25, 0.3951]}, "method": {"name": "r²SCAN+rVV10 supercell at one k-point, searched from several starting structures in PBEsol, corrected for its size, and set against HSE06's band edges", "program": "VASP 6.6.1, with our DFT code for the band edges and the permittivity, and pydefect 0.10.1 for the correction"}, "notes": ["Charges from +2 to −2 were calculated, in a supercell of 50 atoms whose images lie 11.1 Å apart. There, at one mean-value k-point, away from Γ, VASP relaxed 20 defect structures with PBEsol, and then, with r²SCAN+rVV10, the best at each charge that the defect held. A relaxation stops, often at its first step in the second functional, once it is predicted to gain under 4 meV more in the first or 8 meV in the second, and that gain is counted. One that runs out of steps may have up to 50 meV left. The size correction (after Kumagai and Oba) uses a static permittivity of 12.8 to 18.1 by axis. Of two sites it is on the one that is lowest at a charge of −2, by 0.23 eV in PBEsol. Its other charges were started only there, and on another site its levels may differ.", "At a charge of 0 or above, the vacancy's holes can bond the anions around it in many ways. So further starting structures brought those anions together, or moved one towards the empty site. The most promising new structures, if any, were also relaxed in r²SCAN+rVV10, and count where it finds them clearly lower. A still lower one isn't ruled out.", "Only the nearest neighbours are listed, so longer bonds may be left out.", "The remaining notes are on the crystal's structure and ground state.", "Without spin–orbit coupling, a narrow gap in r²SCAN+rVV10 of a compound of Sb, Te, Hg or Tl can be too wide as well as too narrow."], "structure": {"cell": {"a": 7.528, "b": 4.423, "c": 9.309, "beta": 106.76}, "sites": [["Sr", "2e", 0.1894, 0.25, 0.3951], ["Sr", "2e", 0.2263, 0.25, 0.9698], ["Zn", "2e", 0.5143, 0.25, 0.7379], ["Sb", "2e", 0.6901, 0.25, 0.3018], ["P", "2e", 0.8259, 0.25, 0.8234]], "relaxed_in": "r²SCAN+rVV10", "starting_structure": "a calculated one from the Alexandria database"}, "values": {"host_band_gap_eV": 0.99, "stable_charges": [0, -2], "further_charges_may_be_stable": true, "transition_levels": [{"charges": "0/-2", "above_valence_band_eV": 0.09, "below_conduction_band_eV": 0.91}], "formation_energy_with_fermi_level_at_valence_band_top_eV": {"+2": 3.28, "+1": 3.32, "0": 3.05, "-2": 3.22}, "formation_energy_with_fermi_level_in_mid_gap_eV": 2.23, "growth_for_these_energies": {"favours_the_defect": "most", "chemical_potentials_from_elements_at_0_K_eV": {"Sr": -1.71}, "in_equilibrium_with": ["the phases into which the crystal would decompose, in its place", "solid Sr₂ZnP₂ from Alexandria", "solid Sr₂ZnSb₂ (structure by analogy)", "solid Sr₅Sb₄ (structure by analogy)", "solid SrZn₂P₂ from the Materials Project"]}, "opposite_growth": {"chemical_potentials_from_elements_at_0_K_eV": {"Sr": -1.39}, "in_equilibrium_with": ["the phases into which the crystal would decompose, in its place", "solid Sr₂ZnSb₂ (structure by analogy)", "solid Sr₄Sb₃ from OQMD", "solid Sr₄Zn₅₁ from the Materials Project"], "adds_to_formation_energy_eV": 0.32}}, "ground_state": {"method": "r²SCAN+rVV10", "program": "our DFT code", "energy_above_hull_meV_per_atom": 9, "magnetic_order": "none"}, "notes_on_the_results": {"notes": ["Aligned by the mean electrostatic potential, HSE06's valence-band top lies 0.22 eV below r²SCAN+rVV10's, and its conduction-band bottom 0.13 eV above r²SCAN+rVV10's, whose gap is 0.65 eV with the supercell's settings. These values leave out spin–orbit coupling, which narrows the ground state's gap by 0.03 eV. Unless it is said below, a deep level stays put while those edges move, so its depth changes by that edge's shift.", "The level (0/−2) takes more than one electron at once, but there the charge −1 lies 0.04 eV higher by a hydrogen-like estimate, so near that a negative U isn't shown. No positive state was found to be stable in the gap (though the crossing (+2/0) lies only 0.12 eV inside the valence band).", "At a charge of −2, its 2 nearest P (at first 2.98 Å away) move about 0.05 Å outwards, its 3 nearest Zn (at first 3.41 to 3.60 Å away) move about 0.05 Å inwards, and its 3 nearest Sb (at first 3.49 to 3.61 Å away) move about 0.1 Å outwards. At a charge of 0, one P atom nearby moves 1.2 Å towards the site, and then has 1 P at 2.27 Å and 1 Zn at 2.30 Å, while one other P atom moves 1.2 Å towards the site.", "At a charge of +2 it or the atoms near it can rearrange, but the best such structure that was found misses being stable by 0.23 eV where it comes nearest: one Zn atom nearby moves 2.9 Å, into the empty site, and then has 1 P at 2.37 Å, 1 Zn at 2.72 Å and 2 Sb at 2.82 to 2.88 Å, and 3 atoms have between them formed 1 P–P bond of 2.24 Å and 1 P–Sb bond of 2.76 Å.", "These energies put the crystal 9 meV per atom above its competing phases of other formulas, which is within the functional's error, so it is taken as level with them, which narrows the chemical potentials' range or fixes them."], "on_the_method": {"known_error": "This sort of defect wasn't checked systematically, but donors' levels deeper than 0.1 eV were 0.4 eV from measured ones on average, and anion vacancies' 0.6 eV; formation energies were 0.5 eV off for Schottky and Frenkel pairs, nearly all in halides, and a like calculation of neutral oxygen vacancies was 0.8 eV off."}}, "run_times": {"this_property": ["Our DFT code, r²SCAN single point, 2 runs (10 atoms): 16 s (36 k-points) and 20 s (140 k-points) on 4 vCPUs (AMD EPYC).", "Our DFT code, r²SCAN single point with band energies (10 atoms, 72 k-points, bands at 134 k-points): 14 s on 16 vCPUs (AMD EPYC).", "Our DFT code, r²SCAN single point with band energies, 2 runs (10 atoms, 72 k-points): 12 s (bands at 16 k-points) and 14 s (bands at 15 k-points) on 4 vCPUs (AMD EPYC).", "Our DFT code, HSE06 single point with band energies (10 atoms, 48 k-points, bands at 1 k-point): 1.7 min on 16 vCPUs (Intel Xeon).", "Our DFT code, r²SCAN single point with band energies (10 atoms, 72 k-points, bands at 4 k-points): 16 s on 4 vCPUs (Intel Xeon).", "Our DFT code, r²SCAN DFPT Γ-point phonons, permittivity and Born charges with their ground state (10 atoms, 72 k-points, 216-point k-mesh for the density and further k-points of its own for the field's response): 2.6 min on 16 vCPUs (Intel Xeon).", "pydefect, finite-size charge corrections, 18 runs: 1 to 3 s each on 4 vCPUs (AMD EPYC), summing to 37 s.", "Its runs, timed or not, include those on the perfect crystal, and any on an element, but not those behind its hull of competing phases."]}}